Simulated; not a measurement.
{"material": "amorphous Hf₀.₅Si₀.₅O₁.₇₁N₀.₁₉ on 4H-SiC", "family": "amorphous insulators on GaN and silicon carbide", "design": {"channel": "4H-SiC", "host": "Hf", "guest": "Si", "share": 0.5, "nitrogen": 0.1}, "what": "one periodic stack of amorphous Hf₀.₅Si₀.₅O₁.₇₁N₀.₁₉ and 4H-SiC(0001), with two interfaces", "formula": "Hf18C120H24N8O72Si138", "method": "Quenched from the melt with the learned potential PET-MAD, and partly relaxed in r²SCAN with the channel's inner planes held. The barriers use this stack's line-up, HSE06 edges for the channel, and dielectric-dependent PBE0 edges for the vibrating glass. The channel is two mirrored halves, whose backs are capped with hydrogen and face each other across a gap.", "check_against_measurements": {"summary": "Barriers for holes were compared with 18 photoemission values from three groups, mostly of simple oxides on GaN. A change of insulator within one group's values was 0.63 eV off, against 1.03 eV for predicting no change, but among the metal oxides alone it was hardly better than predicting no change. Barriers for electrons failed the same check (1.6 eV off, no better than no change), and oxynitrides, the interface's own dipole and the other properties are unchecked.", "properties": {"barrier for holes": {"bar": "missed, with an error in a change of 0.63 eV, where 0.5 was allowed and predicting no change gives 1.03", "least_change_taken_as_resolved": "0.65 eV"}}, "failed": {"barrier for electrons": "an error in a change of 1.63 eV, against a bar of 0.50 and 1.60 for predicting no change"}}, "known_limit": "Against 12 measured cases on GaN and SiC, ten of this method's conduction edges were within about 0.8 eV, as often high as low. MgO's was about 3 eV too low, and that of an oxide of Al and Ti 1.5 eV too high. So a change in the barrier for electrons between insulators was no better than predicting none.", "caveats": ["By our own rule, a cell is partly crystallised if its cations' strongest Bragg peak is over half a perfect crystal's. Glassy ones have 0.15 to 0.4 of it, and some lie between.", "The hybrid's gaps of these glasses can miss those of real films by about 2 eV either way. Silica's is 9.9 eV against a measured 8.9 (Afanas'ev and Stesmans, 2000), and MgO's barriers on GaN are 2.3 eV for holes and 0.1 for electrons, against a measured 1.2 and 2.8 (Supardan and colleagues, 2019)."], "against_photoemission": "This very pair wasn't compared. In the check's Al₂Hf₂O₇ on 4H-SiC, the insulator's conduction edge over the channel's valence edge is 0.24 eV below one group's measured value, and the barrier for holes is 1.01 eV above one group's measured value. In the check's HfO₂ on 4H-SiC, the insulator's conduction edge over the channel's valence edge is 0.23 eV above one group's measured value, and the barrier for holes is 0.57 eV above one group's measured value. In the check's SiO₂ on 4H-SiC, the insulator's conduction edge over the channel's valence edge is 0.13 eV above one group's measured value, and the barrier for holes is 0.88 eV above one group's measured value. Nitrogen moves the valence edge, and this design may miss by another amount.", "quench_ps": 13.8, "partly_crystallised": false, "strongest_bragg_peak_of_the_cations": 0.254, "barriers_ev": {"electrons": 1.432, "holes": 1.782}, "r2scan_gap_at_one_k_point_ev": 2.718, "largest_force_left_ev_angstrom": 0.084, "structure_from_learned_potential": {"lattice_angstrom": [[9.228, 5.328, 0.0], [-9.228, 5.328, 0.0], [0.0, 0.0, 44.893]], "sites_fractional": [["Si", 0.9969, 0.501, 0.6096], ["Si", 0.1655, 0.8374, 0.6098], ["Si", 0.0009, 0.0057, 0.6127], ["Si", 0.1707, 0.3378, 0.6129], ["Si", 0.3277, 0.6664, 0.6105], ["Si", 0.3372, 0.1718, 0.6092], ["Si", 0.5011, 0.5026, 0.6086], ["Si", 0.661, 0.8357, 0.6108], ["Si", 0.4971, 0.0019, 0.6111], ["Si", 0.6668, 0.3356, 0.6082], ["Si", 0.835, 0.6694, 0.6109], ["Si", 0.8326, 0.1722, 0.6107], ["C", 0.1629, 0.669, 0.5965], ["C", 0.3329, 0.0038, 0.5961], ["C", 0.1684, 0.1703, 0.5978], ["C", 0.3336, 0.5021, 0.5966], ["C", 0.4952, 0.8348, 0.5966], ["C", 0.5007, 0.3358, 0.595], ["C", 0.6678, 0.6709, 0.597], ["C", 0.8326, 0.0033, 0.5982], ["C", 0.6648, 0.1668, 0.5961], ["C", 0.8325, 0.503, 0.5953], ["C", 0.999, 0.8382, 0.5972], ["C", 0.003, 0.3356, 0.5969], ["Si", 0.1658, 0.6669, 0.5544], ["Si", 0.3334, 0.0008, 0.5542], ["Si", 0.1667, 0.1673, 0.5549], ["Si", 0.3329, 0.5, 0.5545], ["Si", 0.499, 0.8336, 0.5546], ["Si", 0.5, 0.3333, 0.5535], ["Si", 0.667, 0.6676, 0.5545], ["Si", 0.8334, 0.0007, 0.5551], ["Si", 0.6663, 0.1662, 0.5542], ["Si", 0.8334, 0.5007, 0.5539], ["Si", 0.9996, 0.8344, 0.5548], ["Si", 0.0009, 0.3336, 0.5547], ["C", 0.1667, 0.5, 0.5405], ["C", 0.3333, 0.8333, 0.5405], ["C", 0.1667, 1.0, 0.5405], ["C", 0.3333, 0.3333, 0.5405], ["C", 0.5, 0.6667, 0.5405], ["C", 0.5, 0.1667, 0.5405], ["C", 0.6667, 0.5, 0.5405], ["C", 0.8333, 0.8333, 0.5405], ["C", 0.6667, 1.0, 0.5405], ["C", 0.8333, 0.3333, 0.5405], ["C", 0.0, 0.6667, 0.5405], ["C", 0.0, 0.1667, 0.5405], ["Si", 0.1667, 0.5, 0.4983], ["Si", 0.3333, 0.8333, 0.4983], ["Si", 0.1667, 1.0, 0.4983], ["Si", 0.3333, 0.3333, 0.4983], ["Si", 0.5, 0.6667, 0.4983], ["Si", 0.5, 0.1667, 0.4983], ["Si", 0.6667, 0.5, 0.4983], ["Si", 0.8333, 0.8333, 0.4983], ["Si", 0.6667, 1.0, 0.4983], ["Si", 0.8333, 0.3333, 0.4983], ["Si", 0.0, 0.6667, 0.4983], ["Si", 0.0, 0.1667, 0.4983], ["C", 0.1667, 0.6667, 0.4842], ["C", 0.3333, 0.0, 0.4842], ["C", 0.1667, 0.1667, 0.4842], ["C", 0.3333, 0.5, 0.4842], ["C", 0.5, 0.8333, 0.4842], ["C", 0.5, 0.3333, 0.4842], ["C", 0.6667, 0.6667, 0.4842], ["C", 0.8333, 0.0, 0.4842], ["C", 0.6667, 0.1667, 0.4842], ["C", 0.8333, 0.5, 0.4842], ["C", 0.0, 0.8333, 0.4842], ["C", 0.0, 0.3333, 0.4842], ["Si", 0.1667, 0.6667, 0.4422], ["Si", 0.3333, 0.0, 0.4422], ["Si", 0.1667, 0.1667, 0.4422], ["Si", 0.3333, 0.5, 0.4422], ["Si", 0.5, 0.8333, 0.4422], ["Si", 0.5, 0.3333, 0.4422], ["Si", 0.6667, 0.6667, 0.4422], ["Si", 0.8333, 0.0, 0.4422], ["Si", 0.6667, 0.1667, 0.4422], ["Si", 0.8333, 0.5, 0.4422], ["Si", 0.0, 0.8333, 0.4422], ["Si", 0.0, 0.3333, 0.4422], ["C", 1.0, 0.5, 0.4283], ["C", 0.1667, 0.8333, 0.4283], ["C", 0.0, 0.0, 0.4283], ["C", 0.1667, 0.3333, 0.4283], ["C", 0.3333, 0.6667, 0.4283], ["C", 0.3333, 0.1667, 0.4283], ["C", 0.5, 0.5, 0.4283], ["C", 0.6667, 0.8333, 0.4283], ["C", 0.5, 1.0, 0.4283], ["C", 0.6667, 0.3333, 0.4283], ["C", 0.8333, 0.6667, 0.4283], ["C", 0.8333, 0.1667, 0.4283], ["Si", 1.0, 0.5, 0.3861], ["Si", 0.1667, 0.8333, 0.3861], ["Si", 0.0, 0.0, 0.3861], ["Si", 0.1667, 0.3333, 0.3861], ["Si", 0.3333, 0.6667, 0.3861], ["Si", 0.3333, 0.1667, 0.3861], ["Si", 0.5, 0.5, 0.3861], ["Si", 0.6667, 0.8333, 0.3861], ["Si", 0.5, 1.0, 0.3861], ["Si", 0.6667, 0.3333, 0.3861], ["Si", 0.8333, 0.6667, 0.3861], ["Si", 0.8333, 0.1667, 0.3861], ["C", 0.1667, 0.6667, 0.372], ["C", 0.3333, 0.0, 0.372], ["C", 0.1667, 0.1667, 0.372], ["C", 0.3333, 0.5, 0.372], ["C", 0.5, 0.8333, 0.372], ["C", 0.5, 0.3333, 0.372], ["C", 0.6667, 0.6667, 0.372], ["C", 0.8333, 0.0, 0.372], ["C", 0.6667, 0.1667, 0.372], ["C", 0.8333, 0.5, 0.372], ["C", 0.0, 0.8333, 0.372], ["C", 0.0, 0.3333, 0.372], ["H", 0.1667, 0.6667, 0.3482], ["H", 0.3333, 0.0, 0.3482], ["H", 0.1667, 0.1667, 0.3482], ["H", 0.3333, 0.5, 0.3482], ["H", 0.5, 0.8333, 0.3482], ["H", 0.5, 0.3333, 0.3482], ["H", 0.6667, 0.6667, 0.3482], ["H", 0.8333, 0.0, 0.3482], ["H", 0.6667, 0.1667, 0.3482], ["H", 0.8333, 0.5, 0.3482], ["H", 0.0, 0.8333, 0.3482], ["H", 0.0, 0.3333, 0.3482], ["Si", 0.9996, 0.502, 0.997], ["Si", 0.1666, 0.8371, 0.0018], ["Si", 0.0024, 0.0021, 0.9985], ["Si", 0.1683, 0.3363, 0.9989], ["Si", 0.3339, 0.6681, 0.0015], ["Si", 0.3312, 0.1775, 0.9991], ["Si", 0.4992, 0.5021, 0.002], ["Si", 0.6661, 0.8356, 0.0005], ["Si", 0.5021, 0.0017, 0.9995], ["Si", 0.6623, 0.3315, 0.9987], ["Si", 0.8355, 0.6702, 0.0012], ["Si", 0.8317, 0.166, 0.9984], ["C", 0.1664, 0.6671, 0.0138], ["C", 0.3357, 0.0072, 0.0122], ["C", 0.1656, 0.1704, 0.0141], ["C", 0.3328, 0.5013, 0.0151], ["C", 0.5008, 0.836, 0.0145], ["C", 0.5002, 0.3368, 0.0143], ["C", 0.6675, 0.6699, 0.0137], ["C", 0.8327, 0.0007, 0.013], ["C", 0.6672, 0.1676, 0.0136], ["C", 0.8321, 0.4992, 0.0129], ["C", 0.0002, 0.8357, 0.0154], ["C", 0.9991, 0.3349, 0.0114], ["Si", 0.1659, 0.6659, 0.0559], ["Si", 0.334, 0.0019, 0.0555], ["Si", 0.1666, 0.1674, 0.0558], ["Si", 0.3327, 0.4995, 0.0566], ["Si", 0.5005, 0.8343, 0.0564], ["Si", 0.4999, 0.3338, 0.0562], ["Si", 0.6671, 0.6676, 0.0563], ["Si", 0.8331, 0.0001, 0.0556], ["Si", 0.6671, 0.1669, 0.0557], ["Si", 0.8334, 0.4994, 0.0554], ["Si", 0.0, 0.8339, 0.0565], ["Si", 0.9996, 0.3338, 0.0549], ["C", 0.1667, 0.5, 0.07], ["C", 0.3333, 0.8333, 0.07], ["C", 0.1667, 1.0, 0.07], ["C", 0.3333, 0.3333, 0.07], ["C", 0.5, 0.6667, 0.07], ["C", 0.5, 0.1667, 0.07], ["C", 0.6667, 0.5, 0.07], ["C", 0.8333, 0.8333, 0.07], ["C", 0.6667, 1.0, 0.07], ["C", 0.8333, 0.3333, 0.07], ["C", 0.0, 0.6667, 0.07], ["C", 0.0, 0.1667, 0.07], ["Si", 0.1667, 0.5, 0.1122], ["Si", 0.3333, 0.8333, 0.1122], ["Si", 0.1667, 1.0, 0.1122], ["Si", 0.3333, 0.3333, 0.1122], ["Si", 0.5, 0.6667, 0.1122], ["Si", 0.5, 0.1667, 0.1122], ["Si", 0.6667, 0.5, 0.1122], ["Si", 0.8333, 0.8333, 0.1122], ["Si", 0.6667, 1.0, 0.1122], ["Si", 0.8333, 0.3333, 0.1122], ["Si", 0.0, 0.6667, 0.1122], ["Si", 0.0, 0.1667, 0.1122], ["C", 0.1667, 0.6667, 0.1262], ["C", 0.3333, 0.0, 0.1262], ["C", 0.1667, 0.1667, 0.1262], ["C", 0.3333, 0.5, 0.1262], ["C", 0.5, 0.8333, 0.1262], ["C", 0.5, 0.3333, 0.1262], ["C", 0.6667, 0.6667, 0.1262], ["C", 0.8333, 0.0, 0.1262], ["C", 0.6667, 0.1667, 0.1262], ["C", 0.8333, 0.5, 0.1262], ["C", 0.0, 0.8333, 0.1262], ["C", 0.0, 0.3333, 0.1262], ["Si", 0.1667, 0.6667, 0.1683], ["Si", 0.3333, 0.0, 0.1683], ["Si", 0.1667, 0.1667, 0.1683], ["Si", 0.3333, 0.5, 0.1683], ["Si", 0.5, 0.8333, 0.1683], ["Si", 0.5, 0.3333, 0.1683], ["Si", 0.6667, 0.6667, 0.1683], ["Si", 0.8333, 0.0, 0.1683], ["Si", 0.6667, 0.1667, 0.1683], ["Si", 0.8333, 0.5, 0.1683], ["Si", 0.0, 0.8333, 0.1683], ["Si", 0.0, 0.3333, 0.1683], ["C", 1.0, 0.5, 0.1822], ["C", 0.1667, 0.8333, 0.1822], ["C", 0.0, 0.0, 0.1822], ["C", 0.1667, 0.3333, 0.1822], ["C", 0.3333, 0.6667, 0.1822], ["C", 0.3333, 0.1667, 0.1822], ["C", 0.5, 0.5, 0.1822], ["C", 0.6667, 0.8333, 0.1822], ["C", 0.5, 1.0, 0.1822], ["C", 0.6667, 0.3333, 0.1822], ["C", 0.8333, 0.6667, 0.1822], ["C", 0.8333, 0.1667, 0.1822], ["Si", 1.0, 0.5, 0.2243], ["Si", 0.1667, 0.8333, 0.2243], ["Si", 0.0, 0.0, 0.2243], ["Si", 0.1667, 0.3333, 0.2243], ["Si", 0.3333, 0.6667, 0.2243], ["Si", 0.3333, 0.1667, 0.2243], ["Si", 0.5, 0.5, 0.2243], ["Si", 0.6667, 0.8333, 0.2243], ["Si", 0.5, 1.0, 0.2243], ["Si", 0.6667, 0.3333, 0.2243], ["Si", 0.8333, 0.6667, 0.2243], ["Si", 0.8333, 0.1667, 0.2243], ["C", 0.1667, 0.6667, 0.2384], ["C", 0.3333, 0.0, 0.2384], ["C", 0.1667, 0.1667, 0.2384], ["C", 0.3333, 0.5, 0.2384], ["C", 0.5, 0.8333, 0.2384], ["C", 0.5, 0.3333, 0.2384], ["C", 0.6667, 0.6667, 0.2384], ["C", 0.8333, 0.0, 0.2384], ["C", 0.6667, 0.1667, 0.2384], ["C", 0.8333, 0.5, 0.2384], ["C", 0.0, 0.8333, 0.2384], ["C", 0.0, 0.3333, 0.2384], ["H", 0.1667, 0.6667, 0.2622], ["H", 0.3333, 0.0, 0.2622], ["H", 0.1667, 0.1667, 0.2622], ["H", 0.3333, 0.5, 0.2622], ["H", 0.5, 0.8333, 0.2622], ["H", 0.5, 0.3333, 0.2622], ["H", 0.6667, 0.6667, 0.2622], ["H", 0.8333, 0.0, 0.2622], ["H", 0.6667, 0.1667, 0.2622], ["H", 0.8333, 0.5, 0.2622], ["H", 0.0, 0.8333, 0.2622], ["H", 0.0, 0.3333, 0.2622], ["O", 0.0105, 0.0245, 0.6491], ["N", 0.5395, 0.9372, 0.8096], ["O", 0.4997, 0.3584, 0.6949], ["O", 0.968, 0.4808, 0.6456], ["O", 0.8531, 0.6787, 0.9645], ["N", 0.3511, 0.6674, 0.856], ["Si", 0.8232, 0.3417, 0.6604], ["Hf", 0.0202, 0.5022, 0.912], ["O", 0.48, 0.0025, 0.6474], ["Si", 0.5208, 0.3492, 0.6598], ["O", 0.3803, 0.6606, 0.7752], ["N", 0.0111, 0.0045, 0.9618], ["Hf", 0.7784, 0.6953, 0.8226], ["O", 0.2434, 0.1071, 0.8213], ["N", 0.0023, 0.529, 0.9584], ["N", 0.3404, 0.3555, 0.7903], ["O", 0.8268, 0.1877, 0.7391], ["Hf", 0.6805, 0.0149, 0.9327], ["O", 0.1024, 0.906, 0.7514], ["Si", 0.2451, 0.267, 0.8212], ["O", 0.3159, 0.8898, 0.7093], ["O", 0.8839, 0.3328, 0.8348], ["O", 0.2289, 0.8127, 0.8343], ["Hf", 0.3201, 0.3705, 0.9299], ["O", 0.2604, 0.0065, 0.9186], ["Si", 0.6756, 0.0718, 0.7865], ["O", 0.6379, 0.8172, 0.9614], ["O", 0.764, 0.5378, 0.6999], ["O", 0.6498, 0.9452, 0.6995], ["O", 0.4509, 0.2933, 0.907], ["Hf", 0.0623, 0.1292, 0.6881], ["O", 0.8343, 0.3714, 0.8968], ["O", 0.2242, 0.0888, 0.7046], ["O", 0.1388, 0.4201, 0.7643], ["O", 0.1766, 0.2056, 0.9051], ["O", 0.6355, 0.6229, 0.7339], ["O", 0.6238, 0.9274, 0.8809], ["O", 0.7635, 0.7791, 0.6874], ["O", 0.104, 0.3234, 0.7027], ["Si", 0.3378, 0.6308, 0.8943], ["Si", 0.7853, 0.9521, 0.8734], ["Hf", 0.5196, 0.5485, 0.77], ["O", 0.3422, 0.2111, 0.9629], ["O", 0.5098, 0.9996, 0.9624], ["O", 0.3212, 0.3295, 0.8527], ["Si", 0.925, 0.2091, 0.8285], ["O", 0.6406, 0.8361, 0.6462], ["Hf", 0.4673, 0.8959, 0.8522], ["O", 0.153, 0.5853, 0.7049], ["O", 0.0897, 0.2576, 0.8199], ["O", 0.4752, 0.6628, 0.6905], ["O", 0.8415, 0.9734, 0.9082], ["O", 0.8268, 0.198, 0.647], ["Hf", 0.2723, 0.5245, 0.6814], ["Si", 0.6169, 0.4736, 0.7199], ["O", 0.1834, 0.3416, 0.6495], ["O", 0.6392, 0.5025, 0.7999], ["Si", 0.239, 0.344, 0.7595], ["Hf", 0.7498, 0.3726, 0.8572], ["O", 0.1744, 0.8527, 0.646], ["Hf", 0.3089, 0.1595, 0.8741], ["O", 0.3583, 0.4467, 0.7358], ["O", 0.6471, 0.2037, 0.7824], ["O", 0.08, 0.6115, 0.8695], ["O", 0.1491, 0.8234, 0.9656], ["O", 0.1445, 0.1752, 0.7496], ["O", 0.3397, 0.1016, 0.7668], ["Hf", 0.1305, 0.7466, 0.727], ["O", 0.8451, 0.6672, 0.6468], ["Si", 0.7555, 0.0201, 0.7283], ["O", 0.3843, 0.0132, 0.8689], ["Si", 0.4917, 0.6629, 0.9498], ["O", 0.8328, 0.1181, 0.8001], ["N", 0.6666, 0.3382, 0.6472], ["O", 0.37, 0.1927, 0.6478], ["O", 0.0141, 0.7059, 0.9162], ["N", 0.6425, 0.9433, 0.7588], ["O", 0.5052, 0.4809, 0.645], ["Hf", 0.1783, 0.9102, 0.797], ["O", 0.5716, 0.3764, 0.75], ["O", 0.4975, 0.5215, 0.9647], ["O", 0.1377, 0.5546, 0.8112], ["O", 0.1028, 0.9631, 0.8743], ["O", 0.8022, 0.5703, 0.8509], ["Si", 0.1841, 0.5959, 0.7765], ["O", 0.6243, 0.7338, 0.796], ["Hf", 0.0492, 0.0075, 0.9207], ["Si", 0.5339, 0.813, 0.7843], ["O", 0.6116, 0.1251, 0.9123], ["O", 0.0301, 0.5585, 0.7549], ["O", 0.8427, 0.3506, 0.695], ["O", 0.771, 0.822, 0.8538], ["O", 0.2284, 0.7734, 0.7729], ["Si", 0.8488, 0.6934, 0.6827], ["O", 0.3567, 0.6707, 0.9652], ["O", 0.1897, 0.3544, 0.9629], ["O", 0.009, 0.7716, 0.6967], ["O", 0.6336, 0.3076, 0.9631], ["N", 0.4586, 0.6057, 0.9147], ["Si", 0.627, 0.8021, 0.6817], ["O", 0.318, 0.7669, 0.906], ["O", 0.191, 0.4721, 0.9036], ["O", 0.9041, 0.0241, 0.7152], ["O", 0.555, 0.2628, 0.8374], ["O", 0.9742, 0.8054, 0.8058], ["Hf", 0.9811, 0.3828, 0.727], ["Si", 0.0016, 0.6875, 0.9526], ["Hf", 0.5186, 0.278, 0.7926], ["O", 0.8829, 0.1072, 0.8577], ["Hf", 0.3208, 0.9867, 0.6729], ["O", 0.8158, 0.1489, 0.9618], ["Si", 0.2148, 0.0729, 0.742], ["Hf", 0.1886, 0.8417, 0.887], ["O", 0.302, 0.6452, 0.6459], ["Si", 0.1914, 0.6426, 0.8418], ["Hf", 0.4759, 0.1592, 0.9363]]}, "structure_after_r2scan": {"lattice_angstrom": [[9.228, 5.328, 0.0], [-9.228, 5.328, 0.0], [0.0, 0.0, 44.893]], "sites_fractional": [["Si", 0.9969, 0.4971, 0.6099], ["Si", 0.1667, 0.8347, 0.61], ["Si", 0.0012, 0.0018, 0.612], ["Si", 0.171, 0.3337, 0.6123], ["Si", 0.3285, 0.6629, 0.6106], ["Si", 0.3373, 0.1678, 0.6092], ["Si", 0.5022, 0.4991, 0.609], ["Si", 0.6618, 0.8315, 0.6107], ["Si", 0.499, 0.9987, 0.6109], ["Si", 0.6683, 0.3322, 0.6083], ["Si", 0.8368, 0.6664, 0.6106], ["Si", 0.8329, 0.1684, 0.6104], ["C", 0.1635, 0.6659, 0.5968], ["C", 0.3341, 0.0008, 0.5961], ["C", 0.169, 0.167, 0.5975], ["C", 0.335, 0.4994, 0.5967], ["C", 0.4962, 0.8314, 0.5967], ["C", 0.5014, 0.3327, 0.5952], ["C", 0.6688, 0.6674, 0.5971], ["C", 0.8326, 0.9998, 0.5981], ["C", 0.6658, 0.1642, 0.5958], ["C", 0.8335, 0.5001, 0.5954], ["C", 0.0002, 0.8353, 0.597], ["C", 0.0035, 0.3328, 0.5968], ["Si", 0.1657, 0.6663, 0.5546], ["Si", 0.3335, 0.0002, 0.5542], ["Si", 0.167, 0.1667, 0.5548], ["Si", 0.3333, 0.4997, 0.5546], ["Si", 0.499, 0.833, 0.5546], ["Si", 0.5002, 0.3329, 0.5536], ["Si", 0.6671, 0.6669, 0.5546], ["Si", 0.8332, 0.0001, 0.5551], ["Si", 0.6663, 0.1657, 0.5541], ["Si", 0.8335, 0.5002, 0.5539], ["Si", 0.9999, 0.8338, 0.5547], ["Si", 0.0011, 0.3332, 0.5547], ["C", 0.1667, 0.5, 0.5405], ["C", 0.3333, 0.8333, 0.5405], ["C", 0.1667, 1.0, 0.5405], ["C", 0.3333, 0.3333, 0.5405], ["C", 0.5, 0.6667, 0.5405], ["C", 0.5, 0.1667, 0.5405], ["C", 0.6667, 0.5, 0.5405], ["C", 0.8333, 0.8333, 0.5405], ["C", 0.6667, 1.0, 0.5405], ["C", 0.8333, 0.3333, 0.5405], ["C", 0.0, 0.6667, 0.5405], ["C", 0.0, 0.1667, 0.5405], ["Si", 0.1667, 0.5, 0.4983], ["Si", 0.3333, 0.8333, 0.4983], ["Si", 0.1667, 1.0, 0.4983], ["Si", 0.3333, 0.3333, 0.4983], ["Si", 0.5, 0.6667, 0.4983], ["Si", 0.5, 0.1667, 0.4983], ["Si", 0.6667, 0.5, 0.4983], ["Si", 0.8333, 0.8333, 0.4983], ["Si", 0.6667, 1.0, 0.4983], ["Si", 0.8333, 0.3333, 0.4983], ["Si", 0.0, 0.6667, 0.4983], ["Si", 0.0, 0.1667, 0.4983], ["C", 0.1667, 0.6667, 0.4842], ["C", 0.3333, 0.0, 0.4842], ["C", 0.1667, 0.1667, 0.4842], ["C", 0.3333, 0.5, 0.4842], ["C", 0.5, 0.8333, 0.4842], ["C", 0.5, 0.3333, 0.4842], ["C", 0.6667, 0.6667, 0.4842], ["C", 0.8333, 0.0, 0.4842], ["C", 0.6667, 0.1667, 0.4842], ["C", 0.8333, 0.5, 0.4842], ["C", 0.0, 0.8333, 0.4842], ["C", 0.0, 0.3333, 0.4842], ["Si", 0.1667, 0.6667, 0.4422], ["Si", 0.3333, 0.0, 0.4422], ["Si", 0.1667, 0.1667, 0.4422], ["Si", 0.3333, 0.5, 0.4422], ["Si", 0.5, 0.8333, 0.4422], ["Si", 0.5, 0.3333, 0.4422], ["Si", 0.6667, 0.6667, 0.4422], ["Si", 0.8333, 0.0, 0.4422], ["Si", 0.6667, 0.1667, 0.4422], ["Si", 0.8333, 0.5, 0.4422], ["Si", 0.0, 0.8333, 0.4422], ["Si", 0.0, 0.3333, 0.4422], ["C", 1.0, 0.5, 0.4283], ["C", 0.1667, 0.8333, 0.4283], ["C", 0.0, 0.0, 0.4283], ["C", 0.1667, 0.3333, 0.4283], ["C", 0.3333, 0.6667, 0.4283], ["C", 0.3333, 0.1667, 0.4283], ["C", 0.5, 0.5, 0.4283], ["C", 0.6667, 0.8333, 0.4283], ["C", 0.5, 1.0, 0.4283], ["C", 0.6667, 0.3333, 0.4283], ["C", 0.8333, 0.6667, 0.4283], ["C", 0.8333, 0.1667, 0.4283], ["Si", 1.0, 0.5, 0.3861], ["Si", 0.1667, 0.8333, 0.3861], ["Si", 0.0, 0.0, 0.3861], ["Si", 0.1667, 0.3333, 0.3861], ["Si", 0.3333, 0.6667, 0.3861], ["Si", 0.3333, 0.1667, 0.3861], ["Si", 0.5, 0.5, 0.3861], ["Si", 0.6667, 0.8333, 0.3861], ["Si", 0.5, 1.0, 0.3861], ["Si", 0.6667, 0.3333, 0.3861], ["Si", 0.8333, 0.6667, 0.3861], ["Si", 0.8333, 0.1667, 0.3861], ["C", 0.1667, 0.6667, 0.372], ["C", 0.3333, 0.0, 0.372], ["C", 0.1667, 0.1667, 0.372], ["C", 0.3333, 0.5, 0.372], ["C", 0.5, 0.8333, 0.372], ["C", 0.5, 0.3333, 0.372], ["C", 0.6667, 0.6667, 0.372], ["C", 0.8333, 0.0, 0.372], ["C", 0.6667, 0.1667, 0.372], ["C", 0.8333, 0.5, 0.372], ["C", 0.0, 0.8333, 0.372], ["C", 0.0, 0.3333, 0.372], ["H", 0.1667, 0.6667, 0.3482], ["H", 0.3333, 0.0, 0.3482], ["H", 0.1667, 0.1667, 0.3482], ["H", 0.3333, 0.5, 0.3482], ["H", 0.5, 0.8333, 0.3482], ["H", 0.5, 0.3333, 0.3482], ["H", 0.6667, 0.6667, 0.3482], ["H", 0.8333, 0.0, 0.3482], ["H", 0.6667, 0.1667, 0.3482], ["H", 0.8333, 0.5, 0.3482], ["H", 0.0, 0.8333, 0.3482], ["H", 0.0, 0.3333, 0.3482], ["Si", 0.9992, 0.499, 0.9975], ["Si", 0.1637, 0.8329, 0.0014], ["Si", 0.0006, 0.9999, 0.9991], ["Si", 0.1684, 0.334, 0.9991], ["Si", 0.3341, 0.6659, 0.0018], ["Si", 0.3307, 0.1735, 0.9994], ["Si", 0.4986, 0.4991, 0.0023], ["Si", 0.6653, 0.833, 0.0011], ["Si", 0.5018, 0.9985, 0.9999], ["Si", 0.6615, 0.3289, 0.9989], ["Si", 0.8341, 0.6671, 0.0013], ["Si", 0.8319, 0.1651, 0.9992], ["C", 0.1665, 0.6654, 0.0138], ["C", 0.3341, 0.003, 0.012], ["C", 0.1653, 0.168, 0.0141], ["C", 0.3322, 0.4989, 0.0152], ["C", 0.5003, 0.8338, 0.0148], ["C", 0.4995, 0.3342, 0.0145], ["C", 0.6669, 0.6675, 0.0139], ["C", 0.8316, 0.999, 0.0134], ["C", 0.6667, 0.1658, 0.0138], ["C", 0.8312, 0.4969, 0.0131], ["C", 0.9988, 0.8334, 0.0154], ["C", 0.9997, 0.333, 0.0119], ["Si", 0.166, 0.6657, 0.0559], ["Si", 0.3335, 0.001, 0.0554], ["Si", 0.1665, 0.167, 0.0558], ["Si", 0.3324, 0.499, 0.0566], ["Si", 0.5004, 0.834, 0.0565], ["Si", 0.4998, 0.3334, 0.0562], ["Si", 0.6671, 0.6671, 0.0564], ["Si", 0.8328, 0.9996, 0.0558], ["Si", 0.6669, 0.1666, 0.0558], ["Si", 0.833, 0.4988, 0.0555], ["Si", 0.9997, 0.8335, 0.0565], ["Si", 0.9998, 0.3334, 0.0551], ["C", 0.1667, 0.5, 0.07], ["C", 0.3333, 0.8333, 0.07], ["C", 0.1667, 1.0, 0.07], ["C", 0.3333, 0.3333, 0.07], ["C", 0.5, 0.6667, 0.07], ["C", 0.5, 0.1667, 0.07], ["C", 0.6667, 0.5, 0.07], ["C", 0.8333, 0.8333, 0.07], ["C", 0.6667, 1.0, 0.07], ["C", 0.8333, 0.3333, 0.07], ["C", 0.0, 0.6667, 0.07], ["C", 0.0, 0.1667, 0.07], ["Si", 0.1667, 0.5, 0.1122], ["Si", 0.3333, 0.8333, 0.1122], ["Si", 0.1667, 1.0, 0.1122], ["Si", 0.3333, 0.3333, 0.1122], ["Si", 0.5, 0.6667, 0.1122], ["Si", 0.5, 0.1667, 0.1122], ["Si", 0.6667, 0.5, 0.1122], ["Si", 0.8333, 0.8333, 0.1122], ["Si", 0.6667, 1.0, 0.1122], ["Si", 0.8333, 0.3333, 0.1122], ["Si", 0.0, 0.6667, 0.1122], ["Si", 0.0, 0.1667, 0.1122], ["C", 0.1667, 0.6667, 0.1262], ["C", 0.3333, 0.0, 0.1262], ["C", 0.1667, 0.1667, 0.1262], ["C", 0.3333, 0.5, 0.1262], ["C", 0.5, 0.8333, 0.1262], ["C", 0.5, 0.3333, 0.1262], ["C", 0.6667, 0.6667, 0.1262], ["C", 0.8333, 0.0, 0.1262], ["C", 0.6667, 0.1667, 0.1262], ["C", 0.8333, 0.5, 0.1262], ["C", 0.0, 0.8333, 0.1262], ["C", 0.0, 0.3333, 0.1262], ["Si", 0.1667, 0.6667, 0.1683], ["Si", 0.3333, 0.0, 0.1683], ["Si", 0.1667, 0.1667, 0.1683], ["Si", 0.3333, 0.5, 0.1683], ["Si", 0.5, 0.8333, 0.1683], ["Si", 0.5, 0.3333, 0.1683], ["Si", 0.6667, 0.6667, 0.1683], ["Si", 0.8333, 0.0, 0.1683], ["Si", 0.6667, 0.1667, 0.1683], ["Si", 0.8333, 0.5, 0.1683], ["Si", 0.0, 0.8333, 0.1683], ["Si", 0.0, 0.3333, 0.1683], ["C", 1.0, 0.5, 0.1822], ["C", 0.1667, 0.8333, 0.1822], ["C", 0.0, 0.0, 0.1822], ["C", 0.1667, 0.3333, 0.1822], ["C", 0.3333, 0.6667, 0.1822], ["C", 0.3333, 0.1667, 0.1822], ["C", 0.5, 0.5, 0.1822], ["C", 0.6667, 0.8333, 0.1822], ["C", 0.5, 1.0, 0.1822], ["C", 0.6667, 0.3333, 0.1822], ["C", 0.8333, 0.6667, 0.1822], ["C", 0.8333, 0.1667, 0.1822], ["Si", 1.0, 0.5, 0.2243], ["Si", 0.1667, 0.8333, 0.2243], ["Si", 0.0, 0.0, 0.2243], ["Si", 0.1667, 0.3333, 0.2243], ["Si", 0.3333, 0.6667, 0.2243], ["Si", 0.3333, 0.1667, 0.2243], ["Si", 0.5, 0.5, 0.2243], ["Si", 0.6667, 0.8333, 0.2243], ["Si", 0.5, 1.0, 0.2243], ["Si", 0.6667, 0.3333, 0.2243], ["Si", 0.8333, 0.6667, 0.2243], ["Si", 0.8333, 0.1667, 0.2243], ["C", 0.1667, 0.6667, 0.2384], ["C", 0.3333, 0.0, 0.2384], ["C", 0.1667, 0.1667, 0.2384], ["C", 0.3333, 0.5, 0.2384], ["C", 0.5, 0.8333, 0.2384], ["C", 0.5, 0.3333, 0.2384], ["C", 0.6667, 0.6667, 0.2384], ["C", 0.8333, 0.0, 0.2384], ["C", 0.6667, 0.1667, 0.2384], ["C", 0.8333, 0.5, 0.2384], ["C", 0.0, 0.8333, 0.2384], ["C", 0.0, 0.3333, 0.2384], ["H", 0.1667, 0.6667, 0.2622], ["H", 0.3333, 0.0, 0.2622], ["H", 0.1667, 0.1667, 0.2622], ["H", 0.3333, 0.5, 0.2622], ["H", 0.5, 0.8333, 0.2622], ["H", 0.5, 0.3333, 0.2622], ["H", 0.6667, 0.6667, 0.2622], ["H", 0.8333, 0.0, 0.2622], ["H", 0.6667, 0.1667, 0.2622], ["H", 0.8333, 0.5, 0.2622], ["H", 0.0, 0.8333, 0.2622], ["H", 0.0, 0.3333, 0.2622], ["O", 0.0119, 0.0161, 0.6484], ["N", 0.5498, 0.9244, 0.8068], ["O", 0.501, 0.3448, 0.6949], ["O", 0.9676, 0.473, 0.6461], ["O", 0.8486, 0.6699, 0.9645], ["N", 0.3568, 0.6803, 0.8592], ["Si", 0.8235, 0.3331, 0.6608], ["Hf", 0.0384, 0.4971, 0.9133], ["O", 0.4851, 0.9983, 0.6473], ["Si", 0.5216, 0.3412, 0.6596], ["O", 0.3898, 0.646, 0.7747], ["N", 0.0046, 0.9999, 0.9623], ["Hf", 0.7781, 0.6695, 0.8243], ["O", 0.2412, 0.0835, 0.8216], ["N", 0.0007, 0.5202, 0.9589], ["N", 0.3502, 0.3371, 0.7904], ["O", 0.8433, 0.1688, 0.7392], ["Hf", 0.6909, 0.0147, 0.9337], ["O", 0.1057, 0.8912, 0.7513], ["Si", 0.2558, 0.2481, 0.821], ["O", 0.3178, 0.8734, 0.7086], ["O", 0.8978, 0.3125, 0.8362], ["O", 0.2359, 0.8055, 0.8326], ["Hf", 0.3174, 0.3584, 0.93], ["O", 0.2591, 0.9922, 0.9193], ["Si", 0.6919, 0.0558, 0.7842], ["O", 0.6394, 0.8139, 0.9619], ["O", 0.7664, 0.523, 0.6985], ["O", 0.6608, 0.9364, 0.6992], ["O", 0.4473, 0.2804, 0.9075], ["Hf", 0.0752, 0.1214, 0.6867], ["O", 0.8543, 0.3581, 0.8979], ["O", 0.2317, 0.0769, 0.7049], ["O", 0.148, 0.4057, 0.7646], ["O", 0.1707, 0.1845, 0.9069], ["O", 0.6411, 0.6065, 0.734], ["O", 0.631, 0.9297, 0.877], ["O", 0.762, 0.7624, 0.6874], ["O", 0.113, 0.3114, 0.7029], ["Si", 0.3349, 0.6182, 0.8956], ["Si", 0.7854, 0.9329, 0.873], ["Hf", 0.5282, 0.5289, 0.7704], ["O", 0.3407, 0.2014, 0.963], ["O", 0.5128, 0.9949, 0.9628], ["O", 0.3338, 0.3105, 0.8526], ["Si", 0.9376, 0.1893, 0.8285], ["O", 0.6404, 0.8254, 0.6461], ["Hf", 0.4761, 0.9033, 0.8491], ["O", 0.1539, 0.57, 0.7047], ["O", 0.1036, 0.2452, 0.8202], ["O", 0.4762, 0.654, 0.6908], ["O", 0.8355, 0.9561, 0.9084], ["O", 0.8265, 0.1909, 0.6467], ["Hf", 0.275, 0.5151, 0.6805], ["Si", 0.6224, 0.4587, 0.7193], ["O", 0.1847, 0.334, 0.6491], ["O", 0.6449, 0.4792, 0.8004], ["Si", 0.2465, 0.3274, 0.7601], ["Hf", 0.7607, 0.3461, 0.8586], ["O", 0.1777, 0.8517, 0.6463], ["Hf", 0.2988, 0.138, 0.8763], ["O", 0.3664, 0.4275, 0.7364], ["O", 0.663, 0.1866, 0.7782], ["O", 0.0772, 0.5983, 0.8678], ["O", 0.139, 0.8136, 0.9654], ["O", 0.1485, 0.1582, 0.7507], ["O", 0.3467, 0.0856, 0.7663], ["Hf", 0.1341, 0.7312, 0.7268], ["O", 0.8512, 0.6624, 0.6465], ["Si", 0.7711, 0.0027, 0.7275], ["O", 0.3806, 0.9964, 0.8713], ["Si", 0.4936, 0.6579, 0.9503], ["O", 0.8454, 0.1023, 0.7998], ["N", 0.6679, 0.3315, 0.6474], ["O", 0.3697, 0.1858, 0.6477], ["O", 0.0053, 0.6951, 0.916], ["N", 0.6627, 0.922, 0.7582], ["O", 0.5057, 0.4743, 0.6456], ["Hf", 0.1758, 0.8918, 0.7966], ["O", 0.5853, 0.3614, 0.7492], ["O", 0.4977, 0.5159, 0.9649], ["O", 0.1544, 0.5444, 0.8117], ["O", 0.0972, 0.9412, 0.8752], ["O", 0.7958, 0.5377, 0.8517], ["Si", 0.193, 0.5814, 0.7763], ["O", 0.6299, 0.7125, 0.7968], ["Hf", 0.0427, 0.9846, 0.9223], ["Si", 0.5459, 0.7963, 0.7834], ["O", 0.6149, 0.1175, 0.9125], ["O", 0.0359, 0.5414, 0.7552], ["O", 0.845, 0.3343, 0.6956], ["O", 0.7663, 0.7934, 0.856], ["O", 0.2333, 0.7577, 0.7723], ["Si", 0.8518, 0.6816, 0.6823], ["O", 0.3601, 0.6666, 0.9658], ["O", 0.1893, 0.349, 0.9628], ["O", 0.0096, 0.7568, 0.6974], ["O", 0.632, 0.302, 0.9634], ["N", 0.4627, 0.6055, 0.9152], ["Si", 0.6293, 0.7904, 0.6813], ["O", 0.2639, 0.7074, 0.9121], ["O", 0.1969, 0.448, 0.9018], ["O", 0.9185, 0.0088, 0.7134], ["O", 0.5769, 0.2221, 0.8346], ["O", 0.9727, 0.7788, 0.8067], ["Hf", 0.9875, 0.3676, 0.7269], ["Si", 0.9943, 0.6742, 0.9521], ["Hf", 0.5351, 0.2569, 0.791], ["O", 0.8988, 0.0812, 0.8566], ["Hf", 0.3273, 0.9786, 0.6731], ["O", 0.8202, 0.1508, 0.9624], ["Si", 0.2197, 0.0582, 0.7421], ["Hf", 0.185, 0.8228, 0.8873], ["O", 0.3033, 0.6402, 0.6461], ["Si", 0.1967, 0.637, 0.8417], ["Hf", 0.4768, 0.1503, 0.9369]]}, "definitions": "The barrier for holes is the channel's valence edge less the insulator's, and that for electrons is the insulator's conduction edge less the channel's. By our own rule, the glass's valence edge passes over one filled level for every 20 anions, which in oxides usually puts it 0.2 to 0.7 eV under the highest, and with nitrogen can put it further. Its conduction edge passes over up to as many empty levels that are spread over fewer than ten atoms.", "run_times": ["r²SCAN and HSE06 on the channel's crystal (8 atoms): 8 s on 16 vCPUs (Intel Xeon).", "melt, quench and vibrations of the glass with PET-MAD, 6 runs (110 atoms): 925 to 1,493 s each on 4 vCPUs (Intel Xeon).", "r²SCAN relaxation of the glass in the DFT code, 6 runs (110 atoms): 160 to 501 s each on 16 vCPUs (AMD EPYC).", "levels of the glass in the DFT code, once with HSE06 and twice with dielectric-dependent PBE0, 6 runs (110 atoms): 530 to 707 s each on 16 vCPUs (AMD EPYC, Intel Xeon).", "melt and quench of the insulator on the channel with PET-MAD, 10 runs (284 atoms): 623 to 2,651 s each on 16 vCPUs (AMD EPYC, Intel Xeon).", "r²SCAN relaxation of the stack in the DFT code, 10 runs (380 atoms): 234 to 429 s each on 16 vCPUs (AMD EPYC, Intel Xeon)."]}